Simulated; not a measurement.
{"formula": "La2Sc2Bi2P", "space_group": "I4/mmm", "property": "electric field gradients and quadrupole couplings", "method": {"name": "r²SCAN+rVV10", "program": "dft", "known_error": "In our tests on 74 crystals, 83 quadrupole couplings of various elements lay typically 10% from the measured ones, and within 25% four times in five, though small ones can be far off."}, "notes": ["The gradients are for atoms at rest. Vzz is the tensor's principal value of largest size. A coupling is the size of eQVzz/h, for the isotope's tabulated quadrupole moment Q (Stone, IAEA, INDC(NDS)-0833, 2021, and for Bi arXiv:2503.19488). The gradients are calculated with harder PAW data than usual, which can change the gradients at elements other than Bi by about a tenth.", "Spin–orbit coupling is left out, which can move the gradients at and beside Bi. In our tests it moved some heavy elements' by next to nothing, and Bi's in Bi₂Se₃ by over half."], "caution": "Some of these results are doubtful; see the notes after them.", "structure": {"cell": {"a": 4.872, "c": 16.793}, "sites": [["La", "4e", 0, 0, 0.1695], ["Sc", "4c", 0, 0.5, 0], ["Bi", "4e", 0, 0, 0.3705], ["P", "2a", 0, 0, 0]], "relaxed_in": "r²SCAN+rVV10", "starting_structure": "a calculated one from the Alexandria database"}, "values": {"sites": {"La": {"Vzz_1e21_V_per_m2": -11.1, "asymmetry": 0.0, "isotope": "139La", "quadrupole_coupling_size_MHz": 55.1, "highest_NQR_line_MHz": 11.8}, "Sc": {"Vzz_1e21_V_per_m2": -9.52, "asymmetry": 0.08, "isotope": "45Sc", "quadrupole_coupling_size_MHz": 50.7, "highest_NQR_line_MHz": 10.8}, "Bi": {"Vzz_1e21_V_per_m2": -3.13, "asymmetry": 0.0, "Vzz_axis": "along c (towards a neighbouring La)", "isotope": "209Bi", "quadrupole_coupling_size_MHz": 32.0, "highest_NQR_line_MHz": 5.33}, "P": {"Vzz_1e21_V_per_m2": 2.32, "asymmetry": 0.0}}}, "ground_state": {"method": "r²SCAN+rVV10", "program": "dft", "energy_above_hull_meV_per_atom": 98, "magnetic_order": "none"}, "notes_on_the_results": {"notes": ["By Löwdin's projections, Bi's p orbital along the axis of Vzz holds 1.33 electrons, and the two across it 1.29 each on average. These counts move charge from anions to cations, so they compare only between sites with like neighbours, and to about 0.03 electron. In our tests an imbalance of under 0.2 electron followed the gradient poorly.", "At La, Sc and P, a coarser mesh of k-points may change the gradient by up to a quarter, or by 0.04 × 10²¹ V/m² where it is small."]}, "run_times": {"this_property": ["r²SCAN+rVV10 single point with electric field gradients, 2 runs (7 atoms, 800 eV cutoff): 30 s (972 k-points) and 42 s (2,304 k-points) on 16 vCPUs (AMD EPYC).", "r²SCAN+rVV10 single point (7 atoms, 400 k-points): 21 s on 4 vCPUs (AMD EPYC).", "Together these used 21 vCPU-minutes."]}}